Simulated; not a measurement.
{"guest": "F", "face": "Rh(100)", "about": "F on the face and between the atoms under it. That bears on whether it gathers at the face of a growing film of Rh, or is buried in it.", "coverage": "1 F atom in the cell, or 1.7 on each nm²", "method": "Plane-wave PAW DFT in VASP 6.6.1, with its usual datasets at 450 eV. rev-vdW-DF2 made the structures, from the proposals of the learned potential PET-MAD. RPBE, BEEF-vdW and r²SCAN+rVV10 are single points on those, with all lengths scaled to each one's own lattice. The face is an ideal one, in a small cell with no other defect, and energies are electronic unless they say otherwise. The slab is Rh48, 9.4 Å thick with its lowest 16 atoms held, in a cell of 0.58 nm² by 23 Å. Its k-mesh is 3×3 for structures and 5×5 for energies, which are extrapolated from a Gaussian smearing of 0.2 eV, and have a dipole correction. The slab's runs have no spin, and each state was tested for a magnet from one start in rev-vdW-DF2. Against rev-vdW-DF2's, lengths are +1.2% in RPBE, +1.2% in BEEF-vdW, -0.3% in r²SCAN+rVV10. A depth is measured from the surface that a ball of radius 4 Å traces as it rolls over the film's nuclei. An atom is on the face where that is negative, shallow down to 2.15 Å, and deep from there to 4.3 Å.", "search": "PET-MAD relaxed 59 starts of the atom, on the face and under it, and found 5 minima that leave the other atoms on their sites. DFT relaxed the lowest few of each zone, and also started in up to three shallow holes where PET-MAD has no minimum. A zone's state is the lowest that ended there. Any structure in which whole planes of the film had slid was set aside, even if lower, since these values are for the unfaulted film. PET-MAD then tried 10 bands between near minima, and 48 pushes of the atom. A top is the highest saddle that DFT converged on the lowest route that was found between two states, and was followed down on both sides. A route may begin at any site on the face whose depth is less than −0.8 Å, since moves along the face are taken to be easier. A lower state or route may exist, and a hop this near the face needn't have the bulk's barrier.", "known_errors": ["Our check against measurements, mostly quoted ones, had only lone atoms in pure metals, with no halogen and only two on a lattice site. It added the interstitials' zero-point energies. For the deepest H's energy against the enthalpy of solution in the bulk, in 14 cases (H), rev-vdW-DF2 was off by a mean 0.11 eV (24% of their mean size), and by 21% in the changes between them, which met our mark. The first figure is 42% in RPBE, 52% in BEEF-vdW and 23% in r²SCAN+rVV10. For the face's state against the deepest, beside the enthalpy of segregation, in 15 cases (C, S, Si and H), rev-vdW-DF2 was off by a mean 0.29 eV (23% of their mean size), and by 56% in the changes between them, which missed our mark. The first figure is 25% in RPBE, 25% in BEEF-vdW and 30% in r²SCAN+rVV10. Those on a lattice site were off by 0.70 eV (50%) and 0.75 eV (79%), against measurements that we had marked beforehand as weak.", "For the barriers against measured ones, most of which are of diffusion in the bulk and were set beside the inner hop's, in 15 cases (C, H, N and O), rev-vdW-DF2 was off by a mean 0.24 eV (18% of their mean size), and by 34% in the changes between them, which missed our mark. The first figure is 17% in RPBE, 19% in BEEF-vdW and 19% in r²SCAN+rVV10.", "In random samples, the differences between a case's states and tops moved by a mean 0.01 eV (1% of their mean size) and at most 0.10 eV, in 174 cases, with two more k-points each way in rev-vdW-DF2. Lone atoms' formation energies then moved by a mean 0.01 eV (1% of their mean size) and at most 0.14 eV, in 171 cases. The Bader charges' grid wasn't tested.", "Our DFT code, a second code with its own datasets, differed on the energies between states and tops by a mean 0.02 eV (1% of their mean size) and at most 0.14 eV, in 122 cases, and in r²SCAN+rVV10 by a mean 0.02 eV (1% of their mean size) and at most 0.15 eV, in 122 cases. It didn't repeat the formation energies.", "On lattice sites, a larger slab moved those differences in rev-vdW-DF2 by a mean 0.11 eV (13% of their mean size) and at most 0.53 eV, in 18 cases, and the formation energies by a mean 0.09 eV (5% of their mean size) and at most 0.59 eV, in 20 cases.", "Between the atoms, a larger slab moved those differences in rev-vdW-DF2 by a mean 0.08 eV (4% of their mean size) and at most 0.37 eV, in 9 cases, and the formation energies by a mean 0.05 eV (4% of their mean size) and at most 0.20 eV, in 9 cases.", "With three times the starts, on the same potential, 1 of 119 states and 1 of 15 tops were new or over 0.05 eV lower."], "states": {"on the face": {"formation_energy_eV": {"from": "HF less ½ H2, in the gas", "rev-vdW-DF2": -0.22, "RPBE": 0.05, "BEEF-vdW": -0.17, "r²SCAN+rVV10": -0.39, "range": "0.44 eV, 212% of their mean size", "signs": "differ"}, "in_rev-vdW-DF2": {"depth_Å": -1.81, "height_over_the_clean_face's_outermost_atoms_Å": 1.62, "nearest_neighbours_Å": {"Rh": [2.11, 2.11]}, "bader_charge_e": -0.6, "largest_move_of_a_film_atom_Å": 0.08, "strain_energy_of_the_film_without_its_guests_on_the_structures_mesh_eV": 0.06, "wavenumbers_cm-1": "60 203 354", "it_and_its_neighbours_Å": "F 0.00 0.00 1.62; Rh 0.99 -1.00 0.05; Rh -1.00 0.99 0.05"}}, "shallow": "No minimum was found that leaves the other atoms on their sites. DFT's starts there ended 3 on the face. The lowest structure at that depth, with one of the film's atoms moved by over 1.5 Å, lies +4.71 eV from the state on the face, in rev-vdW-DF2 on the structures' mesh.", "deep": {"formation_energy_eV": {"from": "HF less ½ H2, in the gas", "rev-vdW-DF2": 5.17, "RPBE": 5.33, "BEEF-vdW": 4.97, "r²SCAN+rVV10": 4.98, "range": "0.36 eV, 7% of their mean size", "signs": "agree"}, "energy_over_that_on_the_face_eV": {"rev-vdW-DF2": 5.38, "RPBE": 5.28, "BEEF-vdW": 5.13, "r²SCAN+rVV10": 5.37, "range": "0.25 eV, 5% of their mean size", "signs": "agree"}, "in_rev-vdW-DF2": {"depth_Å": 2.46, "height_over_the_clean_face's_outermost_atoms_Å": -2.65, "nearest_neighbours_Å": {"Rh": [2.01, 2.01, 2.03, 2.03]}, "bader_charge_e": -0.62, "largest_move_of_a_film_atom_Å": 0.5, "strain_energy_of_the_film_without_its_guests_on_the_structures_mesh_eV": 2.86, "wavenumbers_cm-1": "397 427 447", "it_and_its_neighbours_Å": "F 0.00 0.00 -2.65; Rh -1.12 -1.12 -3.88; Rh 1.12 1.12 -3.88; Rh -1.13 1.13 -1.40; Rh 1.13 -1.13 -1.40"}}}, "barriers": {"rates": "By transition-state theory for one atom, at kT/h over the highest in free energy of the top and the two states, with no tunnelling or count of equivalent paths. Only that atom vibrates, harmonically and as in rev-vdW-DF2, with modes under 50 cm⁻¹ raised to that. At a top it has the two modes across its own motion.", "°C": [200, 300, 400], "from the face to the deep state": {"route": "PET-MAD's route has 4 saddles, of which DFT tried the highest 3.", "inward": {"barrier_eV": {"rev-vdW-DF2": 5.43, "RPBE": 5.29, "BEEF-vdW": 5.16, "r²SCAN+rVV10": 5.4, "range": "0.27 eV, 5% of their mean size"}, "rev-vdW-DF2_zero_point_change_to_the_top_eV": 0.01, "rev-vdW-DF2_prefactor_at_300_°C_per_s": "1.0e+12", "log10_rate_constant_per_s": {"rev-vdW-DF2": [-45.9, -35.8, -28.7], "RPBE": [-44.5, -34.6, -27.7], "BEEF-vdW": [-43.0, -33.4, -26.7], "r²SCAN+rVV10": [-45.7, -35.6, -28.5], "range": [2.9, 2.4, 2.0]}}, "outward": {"no_single_barrier_or_rate": "In rev-vdW-DF2 on the structures' mesh, the route passes a minimum 0.80 eV under this state, at a depth of 0.8 Å, from which it has to climb 0.37 eV. That minimum would hold the atom, and the top's height wouldn't give the time that this way takes.", "top_over_this_state_eV": {"rev-vdW-DF2": 0.04, "RPBE": 0.01, "BEEF-vdW": 0.02, "r²SCAN+rVV10": 0.03, "range": "0.03 eV, of values near zero"}}, "top_in_rev-vdW-DF2": {"depth_Å": 2.32, "height_over_the_clean_face's_outermost_atoms_Å": -2.56, "nearest_neighbours_Å": {"Rh": [2.03, 2.04, 2.04, 2.09]}, "bader_charge_e": -0.64, "largest_move_of_a_film_atom_Å": 0.84, "strain_energy_of_the_film_without_its_guests_on_the_structures_mesh_eV": 3.0, "wavenumbers_cm-1": "385 392", "it_and_its_neighbours_Å": "F 0.00 0.00 -2.56; Rh -0.95 -0.95 -1.05; Rh -0.88 1.31 -3.86; Rh 1.31 -0.88 -3.86; Rh 1.31 1.31 -1.59"}, "minima_on_its_two_sides_in_rev-vdW-DF2": {"outer": {"is": "with one of the film's atoms moved by over 1.5 Å", "depth_Å": 1.99, "eV_against_the_top_on_the_structures_mesh": -0.64}, "inner": {"is": "deep", "depth_Å": 2.46, "eV_against_the_top_on_the_structures_mesh": -0.04}}}}, "run_times": ["rev-vdW-DF2 single points on a crystal at several volumes in VASP (1 atoms): 361 s on 16 vCPUs (AMD EPYC).", "RPBE single points on a crystal at several volumes in VASP (1 atoms): 28 s on 16 vCPUs (Intel Xeon).", "BEEF-vdW single points on a crystal at several volumes in VASP (1 atoms): 242 s on 16 vCPUs (Intel Xeon).", "r²SCAN+rVV10 single points on a crystal at several volumes in VASP (1 atoms): 82 s on 16 vCPUs (AMD EPYC).", "a search with the learned potential PET-MAD, 5 runs (48 to 49 atoms): 19 to 1,509 s each on 16 vCPUs (AMD EPYC, Intel Xeon).", "rev-vdW-DF2 relaxation of a slab in VASP, with the learned potential PET-MAD choosing the steps, 9 runs (48 to 49 atoms): 665 to 5,077 s each on 16 vCPUs (AMD EPYC, Intel Xeon).", "rev-vdW-DF2 single point on a slab in VASP, with Bader's charges by critic2, 4 runs (48 to 49 atoms): 714 to 1,066 s each on 16 vCPUs (AMD EPYC, Intel Xeon).", "RPBE, BEEF-vdW and r²SCAN+rVV10 single points on a slab in VASP, 4 runs (48 to 49 atoms): 3,096 to 6,416 s each on 16 vCPUs (AMD EPYC).", "rev-vdW-DF2 test for spin in VASP (48 atoms): 4,755 s on 16 vCPUs (AMD EPYC).", "rev-vdW-DF2 test for spin, force constants of a guest, and single point without it in VASP, 3 runs (49 atoms): 2,923 to 5,043 s each on 16 vCPUs (AMD EPYC).", "rev-vdW-DF2 search for a saddle in VASP, with the learned potential PET-MAD choosing the steps, 3 runs (49 atoms): 1,813 to 2,235 s each on 16 vCPUs (AMD EPYC).", "rev-vdW-DF2 relaxations from a saddle's two sides in VASP, with the learned potential PET-MAD choosing the steps (49 atoms): 2,421 s on 16 vCPUs (AMD EPYC).", "rev-vdW-DF2 relaxation of a molecule, and its single points in four functionals, in VASP, 2 runs (2 atoms): 132 to 278 s each on 16 vCPUs (AMD EPYC, Intel Xeon)."]}